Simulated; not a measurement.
{"material": "amorphous SiO₂/largely crystalline HfO₂ with an oxide layer of 50% Sr and 50% Zr, at 10.9×10¹⁴ cations/cm²", "family": "thinner and thicker dipole layers between amorphous silica and largely crystalline hafnia", "design": {"dopant": "Zr", "codopant": "Sr", "share": 50, "cations": 12}, "added_cations_1e14_per_cm2": {"Sr": 5.44, "Zr": 5.44}, "method": "Learned potentials made this structure. NEP89 quenched the two films, and PET-MAD relaxed them, and then, with every mass set to 25 u, melted the middle of the stack at 5000 K, held it at 3200 K for 4.5 ps, cooled it to 1400 K in 9 ps and then to 100 K, and relaxed it. r²SCAN at 500 eV (PAW, Γ point, dipole correction) then relaxed it for up to 12 steps, towards 0.12 eV/Å. Atoms tagged 0 stayed where the potentials put them, and those tagged 2 moved as one body. The undoped stacks' and crystalline oxides' values were calculated beforehand in the DFT code, with the same PAW files. A threshold shift is the vacuum step of a blank, which is the same stack with a layer of HfO₂, less this stack's. The blank's layer has as many cations as this one. What HSE06 adds to the blank is taken from a blank with eight. No cell was tested for whether bonds still join the silica to the hafnia.", "check_against_measurements": "At this dose the method failed its check. With La, Al and Y, mean shifts from the blank were 0.37 V off, where predicting no shift gives 0.29, though the three came out in the measured order. From the stack with no layer, which wasn't the check's zero, they were 0.20 V off. The measured values were interpolated or scaled from other doses, and the other elements and quantities are unchecked at this one. Measured with Sr alone, in other stacks: the most negative of five caps of unknown dose (Kirsch et al., Applied Physics Letters, 2008), whose shifts were 0.25 to 0.6 V in size (Sivasubramani et al., VLSI Symposium 2007). No measured shift was compared for Zr.", "limits": "There is no silicon channel, gate metal or fixed charge, and the layer was put at the interface by hand. The potentials have no explicit long-range electrostatics. PET-MAD's energies favour large dipoles more than r²SCAN's do, so it probably exaggerates differences between layers. The slab's free faces can set its gap. The melt's height is fixed by an assumed volume for each oxide, which the added thickness mostly repeats.", "note": "This is one small glass. Its step scatters from glass to glass by 0.6 to 1.2 V, depending on the layer, so only the mean of many is a prediction. A state's shares are as the DFT code divides it among the atoms, and another division would give other shares.", "zero_of_the_shifts": "The blank only adds HfO₂ to HfO₂, which should shift nothing, yet its vacuum step lies 0.41 ± 0.05 V from that of the stack with no layer, for an unknown cause. So the zero of these shifts is unsure by about that much, and those from the blank were mostly more negative than the measured ones.", "threshold_shift_of_all_cells_V": {"mean": -0.906, "standard_error": 0.074, "cells": 127, "mean_from_the_stack_with_no_layer": -0.501}, "r2SCAN": {"vacuum_step_hafnia_less_silica_eV": -0.099, "slab_gap_eV": 4.129, "highest_filled_state_shares": {"O": 0.94, "Si": 0.0, "Hf": 0.05, "Sr": 0.0, "Zr": 0.01}, "lowest_empty_state_shares": {"O": 0.71, "Si": 0.2, "Hf": 0.0, "Sr": 0.08, "Zr": 0.01}, "threshold_shift_V": -1.259, "largest_force_left_eV_per_angstrom": 0.114, "dopants": {"Sr": {"effective_coordination_number": 4.88, "oxygen_bond_angstrom": 2.498, "share_of_its_oxygens_on_Si": 0.65, "share_of_its_oxygens_on_Hf": 0.17}, "Zr": {"effective_coordination_number": 5.06, "oxygen_bond_angstrom": 2.071, "share_of_its_oxygens_on_Si": 0.3, "share_of_its_oxygens_on_Hf": 0.59}}, "Si_O_Si_bridges": 40, "oxygens_on_one_Si": 16, "O_O_bonds": 0}, "structure_from_the_learned_potentials": {"cell_angstrom": [10.5, 10.5, 30.0], "elements": "O Si O Si O O O Si Si Si Si O O O O O O O Si O O O O O O O O Si Si O O O Si Si Si Si O O O O O Si O Si Si O O Si O O O Si Si Si O O Si O O O O O O O O O O Si Si O O Si O O O O Hf O Hf O Hf O O O O O O O Hf O O O O Hf O Hf Hf Hf Hf Hf O O O O O O O O Hf Hf O O O O O O O O Hf Hf O O Hf O Hf O O Hf O Hf O Hf O O Hf O Hf O Hf Hf O Hf O O O Sr Sr Zr Zr O O O O Sr Sr O Sr O Zr O O O O O Sr O O O O Zr O Zr O Zr", "tags": "111000110111011110001100110111010010110011110001111000000001000001000001122112111111121221121221221122221211112111222112122222222112112122121122111111111111111111111111111111", "positions_angstrom": [[9.957, 3.15, 10.697], [3.119, 2.044, 12.136], [7.476, 2.358, 10.183], [8.991, 2.382, 6.24], [5.299, 9.043, 7.139], [9.316, 6.219, 5.154], [2.966, 3.482, 12.777], [9.269, 9.697, 10.801], [4.609, 7.704, 7.722], [2.944, 7.899, 13.75], [8.508, 2.766, 11.438], [1.942, 10.252, 10.232], [9.418, 9.768, 7.501], [10.442, 9.948, 11.952], [6.912, 5.645, 9.566], [2.12, 8.21, 15.084], [4.204, 5.201, 9.552], [3.86, 3.095, 8.027], [1.38, 1.75, 6.599], [6.755, 5.609, 5.146], [2.638, 6.394, 13.258], [4.835, 7.619, 9.327], [10.026, 8.776, 5.153], [5.055, 3.831, 5.888], [6.469, 0.326, 13.915], [8.898, 0.402, 9.73], [8.08, 2.36, 7.594], [5.462, 6.199, 10.036], [0.259, 4.522, 10.333], [7.853, 3.89, 12.404], [10.437, 7.407, 7.352], [8.785, 1.646, 12.619], [5.292, 5.45, 5.82], [2.692, 6.386, 6.171], [2.669, 0.925, 9.34], [8.342, 5.941, 8.78], [5.234, 6.514, 11.562], [9.697, 5.442, 9.478], [0.071, 2.704, 6.512], [8.96, 0.892, 5.535], [0.639, 5.34, 11.642], [1.538, 10.155, 11.822], [1.734, 4.373, 9.496], [8.457, 1.644, 17.218], [9.948, 10.167, 6.003], [8.339, 5.241, 7.339], [8.464, 3.611, 5.321], [7.793, 1.347, 8.93], [8.035, 9.146, 11.616], [2.374, 8.867, 12.426], [4.454, 1.236, 12.65], [4.161, 2.634, 6.505], [5.199, 0.071, 7.654], [8.218, 5.172, 5.72], [0.951, 0.298, 6.001], [2.693, 2.35, 5.833], [10.4, 7.28, 5.721], [2.547, 5.174, 7.264], [3.906, 0.121, 8.632], [10.17, 8.663, 9.827], [8.208, 7.57, 8.62], [5.4, 6.366, 7.187], [3.919, 6.022, 5.137], [6.625, 0.3, 8.362], [1.715, 1.569, 8.162], [3.153, 1.997, 10.47], [4.995, 1.237, 6.528], [9.597, 8.398, 8.351], [3.162, 4.442, 8.592], [3.12, 7.67, 7.065], [1.366, 6.71, 5.319], [5.224, 1.308, 14.144], [5.433, 2.984, 21.093], [1.885, 9.791, 24.859], [1.886, 6.293, 24.863], [0.186, 0.924, 19.264], [3.886, 4.484, 20.839], [1.883, 2.791, 24.86], [6.51, 9.777, 19.305], [0.049, 2.87, 21.09], [3.982, 1.218, 20.814], [2.893, 6.255, 21.029], [2.9, 2.787, 21.235], [5.447, 6.303, 21.208], [5.861, 2.83, 14.302], [4.29, 4.544, 22.85], [5.488, 9.671, 21.136], [9.54, 4.549, 22.848], [3.036, 8.042, 24.435], [5.478, 1.094, 19.386], [2.52, 8.049, 19.432], [9.543, 8.041, 22.85], [4.266, 5.382, 15.859], [3.032, 1.042, 24.432], [6.811, 1.044, 23.046], [1.463, 6.276, 19.545], [0.45, 9.791, 23.33], [5.701, 6.293, 23.334], [4.059, 8.03, 20.769], [9.32, 8.098, 20.642], [9.536, 1.048, 22.847], [1.565, 4.544, 23.045], [9.576, 9.795, 24.798], [9.574, 2.796, 24.799], [7.858, 8.114, 18.97], [9.578, 6.293, 24.805], [7.696, 4.541, 19.242], [8.569, 1.273, 15.638], [1.58, 9.902, 19.529], [9.172, 4.427, 20.713], [6.815, 4.545, 23.044], [9.742, 2.623, 17.633], [8.043, 0.468, 18.258], [1.94, 3.186, 17.052], [4.286, 1.043, 22.849], [7.137, 6.293, 24.862], [4.327, 9.794, 24.807], [2.978, 9.932, 20.971], [6.241, 3.013, 19.084], [8.282, 1.044, 24.431], [2.392, 4.394, 19.336], [4.327, 6.291, 24.803], [8.286, 8.042, 24.434], [1.57, 8.043, 23.044], [3.032, 4.541, 24.434], [7.134, 2.795, 24.861], [6.817, 8.042, 23.045], [5.697, 2.794, 23.333], [7.136, 9.792, 24.86], [9.308, 1.029, 20.725], [0.218, 9.678, 21.18], [5.698, 9.792, 23.334], [8.046, 2.524, 20.453], [8.156, 9.854, 20.737], [0.447, 2.794, 23.33], [0.152, 6.324, 21.147], [8.284, 4.544, 24.433], [1.561, 1.042, 23.043], [1.014, 2.797, 18.79], [0.449, 6.294, 23.334], [2.694, 1.235, 19.095], [6.665, 6.345, 19.474], [4.292, 8.049, 22.852], [4.324, 2.793, 24.802], [4.505, 8.156, 13.936], [5.721, 9.201, 12.157], [1.046, 4.645, 13.888], [8.835, 4.657, 17.229], [3.473, 4.494, 17.371], [2.243, 9.8, 17.488], [5.34, 7.934, 19.162], [7.317, 2.842, 17.31], [7.438, 8.274, 15.56], [4.83, 5.011, 13.528], [2.404, 6.75, 10.914], [5.334, 9.919, 17.517], [5.188, 7.745, 16.279], [4.617, 2.742, 17.681], [3.974, 0.8, 17.339], [1.879, 1.044, 12.556], [8.171, 6.375, 20.85], [0.097, 8.074, 18.952], [10.331, 4.688, 19.015], [4.175, 1.0, 15.336], [8.728, 9.833, 14.156], [7.31, 6.111, 17.386], [8.898, 4.084, 15.232], [5.068, 4.818, 19.06], [2.122, 6.302, 17.523], [7.893, 2.706, 14.207], [9.914, 6.285, 16.712], [8.605, 7.834, 16.997], [10.097, 8.961, 16.205], [1.274, 8.123, 16.861]]}, "structure_after_r2SCAN": {"cell_angstrom": [10.5, 10.5, 30.0], "elements": "O Si O Si O O O Si Si Si Si O O O O O O O Si O O O O O O O O Si Si O O O Si Si Si Si O O O O O Si O Si Si O O Si O O O Si Si Si O O Si O O O O O O O O O O Si Si O O Si O O O O Hf O Hf O Hf O O O O O O O Hf O O O O Hf O Hf Hf Hf Hf Hf O O O O O O O O Hf Hf O O O O O O O O Hf Hf O O Hf O Hf O O Hf O Hf O Hf O O Hf O Hf O Hf Hf O Hf O O O Sr Sr Zr Zr O O O O Sr Sr O Sr O Zr O O O O O Sr O O O O Zr O Zr O Zr", "tags": "111000110111011110001100110111010010110011110001111000000001000001000001122112111111121221121221221122221211112111222112122222222112112122121122111111111111111111111111111111", "positions_angstrom": [[9.932, 3.146, 10.477], [3.176, 2.157, 12.063], [7.42, 2.356, 10.146], [8.991, 2.382, 6.24], [5.299, 9.043, 7.139], [9.316, 6.219, 5.154], [3.002, 3.585, 12.712], [9.343, 9.782, 10.735], [4.609, 7.704, 7.722], [3.065, 8.05, 13.577], [8.518, 2.857, 11.302], [1.928, 10.328, 10.161], [9.418, 9.768, 7.501], [10.503, 10.08, 11.875], [6.906, 5.62, 9.517], [2.278, 8.565, 14.854], [4.21, 5.211, 9.531], [3.86, 3.095, 8.027], [1.38, 1.75, 6.599], [6.755, 5.609, 5.146], [2.697, 6.527, 13.202], [4.848, 7.625, 9.311], [10.026, 8.776, 5.153], [5.055, 3.831, 5.888], [6.516, 0.417, 13.748], [8.964, 0.474, 9.657], [8.08, 2.36, 7.594], [5.475, 6.202, 10.005], [0.26, 4.531, 10.307], [7.92, 4.069, 12.185], [10.437, 7.407, 7.352], [8.84, 1.826, 12.529], [5.292, 5.45, 5.82], [2.692, 6.386, 6.171], [2.69, 0.977, 9.318], [8.342, 5.941, 8.78], [5.296, 6.541, 11.52], [9.718, 5.52, 9.485], [0.071, 2.704, 6.512], [8.96, 0.892, 5.535], [0.652, 5.255, 11.661], [1.606, 10.236, 11.752], [1.736, 4.399, 9.469], [8.634, 2.089, 16.95], [9.948, 10.167, 6.003], [8.339, 5.241, 7.339], [8.464, 3.611, 5.321], [7.79, 1.357, 8.911], [8.1, 9.256, 11.532], [2.438, 8.915, 12.23], [4.591, 1.428, 12.437], [4.161, 2.634, 6.505], [5.199, 0.071, 7.654], [8.218, 5.172, 5.72], [0.951, 0.298, 6.001], [2.693, 2.35, 5.833], [10.4, 7.28, 5.721], [2.547, 5.174, 7.264], [3.906, 0.121, 8.632], [10.208, 8.695, 9.798], [8.208, 7.57, 8.62], [5.4, 6.366, 7.187], [3.919, 6.022, 5.137], [6.625, 0.3, 8.362], [1.715, 1.569, 8.162], [3.148, 2.094, 10.396], [4.995, 1.237, 6.528], [9.597, 8.398, 8.351], [3.162, 4.442, 8.592], [3.12, 7.67, 7.065], [1.366, 6.71, 5.319], [5.36, 1.493, 13.924], [5.593, 3.438, 20.684], [2.081, 10.258, 24.474], [2.082, 6.76, 24.479], [0.342, 1.367, 18.878], [4.052, 4.959, 20.484], [2.079, 3.258, 24.475], [6.67, 10.22, 18.972], [0.239, 3.327, 20.658], [4.142, 1.717, 20.462], [3.061, 6.727, 20.657], [3.072, 3.268, 20.926], [5.613, 6.756, 20.832], [6.015, 3.001, 14.104], [4.486, 5.01, 22.465], [5.666, 10.119, 20.761], [9.736, 5.016, 22.464], [3.232, 8.509, 24.05], [5.589, 1.536, 18.988], [2.619, 8.525, 19.081], [9.739, 8.508, 22.465], [4.486, 5.817, 15.614], [3.228, 1.508, 24.047], [7.007, 1.511, 22.662], [1.6, 6.713, 19.212], [0.646, 10.258, 22.945], [5.897, 6.76, 22.949], [4.204, 8.489, 20.391], [9.484, 8.54, 20.295], [9.732, 1.515, 22.462], [1.761, 5.01, 22.66], [9.772, 10.262, 24.413], [9.77, 3.263, 24.415], [7.998, 8.572, 18.638], [9.774, 6.76, 24.421], [7.825, 4.955, 18.89], [8.769, 1.617, 15.406], [1.76, 10.412, 19.205], [9.304, 4.849, 20.362], [7.011, 5.011, 22.659], [9.887, 3.092, 17.341], [8.229, 1.008, 18.087], [2.011, 3.743, 16.674], [4.482, 1.51, 22.465], [7.333, 6.76, 24.478], [4.523, 10.261, 24.423], [3.171, 10.41, 20.606], [6.358, 3.462, 18.688], [8.478, 1.51, 24.047], [2.531, 4.827, 19.018], [4.523, 6.758, 24.418], [8.482, 8.509, 24.049], [1.766, 8.509, 22.659], [3.228, 5.008, 24.049], [7.33, 3.262, 24.476], [7.013, 8.508, 22.661], [5.893, 3.261, 22.949], [7.332, 10.259, 24.475], [9.442, 1.465, 20.327], [0.395, 10.132, 20.791], [5.894, 10.259, 22.95], [8.209, 2.994, 20.167], [8.322, 10.288, 20.424], [0.643, 3.26, 22.946], [0.326, 6.813, 20.803], [8.48, 5.01, 24.048], [1.757, 1.509, 22.658], [1.168, 3.254, 18.468], [0.645, 6.761, 22.949], [2.829, 1.756, 18.761], [6.825, 6.791, 19.118], [4.488, 8.516, 22.468], [4.52, 3.26, 24.417], [4.622, 8.329, 13.682], [5.791, 9.391, 11.958], [1.128, 4.804, 14.051], [9.003, 5.093, 16.933], [3.615, 4.954, 17.077], [2.479, 10.278, 17.183], [5.47, 8.367, 18.788], [7.47, 3.27, 16.915], [7.66, 8.641, 15.297], [4.879, 5.122, 13.397], [2.372, 6.709, 10.895], [5.603, 10.363, 17.152], [5.426, 8.163, 15.969], [4.756, 3.195, 17.308], [4.173, 1.197, 17.059], [2.008, 1.086, 12.517], [8.342, 6.806, 20.476], [0.201, 8.448, 18.578], [10.466, 5.175, 18.676], [4.239, 1.301, 15.07], [8.872, 10.168, 13.94], [7.495, 6.538, 17.062], [9.112, 4.454, 14.941], [5.215, 5.277, 18.692], [2.297, 6.741, 17.214], [8.036, 3.058, 14.05], [10.097, 6.657, 16.33], [8.84, 8.226, 16.711], [10.299, 9.393, 15.943], [1.482, 8.585, 16.63]]}, "run_times": ["melt and quench of 2 cells with the learned potential PET-MAD, 64 runs (174 atoms): 2,868 to 5,263 s each on 4 vCPUs (AMD EPYC, Intel Xeon).", "r²SCAN relaxation, 127 runs (174 atoms): 126 to 1,047 s each on 16 vCPUs (AMD EPYC, Intel Xeon).", "HSE06 single point, 4 runs (174 atoms): 421 to 773 s each on 16 vCPUs (AMD EPYC)."]}